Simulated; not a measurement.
{"formula": "TiV2O6", "space_group": "Cm", "property": "magnetic ground state among collinear orders", "method": {"name": "r²SCAN+U (U = 1.4 eV on Ti and 1 eV on V)", "program": "dft", "known_error": "On oxides and halides with a U in our tests, it told rightly whether a magnet has a net moment or is an antiferromagnet in 158 of 184, missed measured ordered moments by 0.3 μB on average, and gave an order to 10 of 11 that really have none. Its competing phases and elements may have used one too. Put on one zero, their energies agreed within 0.13 meV per atom in nine of ten, but about one magnetic run in fifty ended in another state."}, "notes": ["The moments are spins alone, and a site's is that within a sphere whose radius is about 0.4 of its atom's shortest bond.", "A label such as V1 counts that element's sites, in the structure's order.", "A U can give moments to a compound with one d electron that really has none, as it does the metal SrVO₃, and VO₂, whose ions really pair."], "caution": "Some of these results are doubtful; see the notes after them.", "structure": {"cell": {"a": 9.202, "b": 3.829, "c": 5.902, "beta": 108.9}, "sites": [["Ti", "2a", 0, 0, 0], ["V", "2a", 0.077, 0, 0.5767], ["V", "2a", 0.726, 0, 0.3418], ["O", "2a", 0.176, 0, 0.8713], ["O", "2a", 0.1883, 0, 0.3442], ["O", "2a", 0.5487, 0, 0.0601], ["O", "2a", 0.59, 0, 0.5251], ["O", "2a", 0.8877, 0, 0.2372], ["O", "2a", 0.8936, 0, 0.6829]], "relaxed_in": "r²SCAN+U (U = 1.4 eV on Ti and 1 eV on V)", "starting_structure": "a calculated one from the Alexandria database"}, "values": {"magnetic_order": "antiferromagnetic", "kind_of_order_is_decided_in_this_method": false, "net_moment_μB_per_formula_unit": 0.0, "site_moments_μB": {"V1": [0.7, -0.7], "V2": [0.78, -0.78], "O1": [0.07, -0.07], "O4": [0.04, -0.04], "O5": [0.05, -0.05]}, "list_of_orders": [{"order": "parallel spins", "energy_meV_per_magnetic_atom": 0}, {"order": "the ground state's order (spins opposed in half of the V1–V2 pairs at 2.96 Å, none at 3.08 Å, all of the V1–V1 pairs at 3.83 Å, all of the V2–V2 pairs at 3.83 Å, half of the V1–V2 pairs at 4.68 Å and all of the V1–V1 pairs at 5.90 Å)", "energy_meV_per_magnetic_atom": 0.3}, {"order": "spins opposed in half of the V1–V2 pairs at 2.96 Å, none at 3.08 Å, all of the V1–V1 pairs at 3.83 Å, all of the V2–V2 pairs at 3.83 Å, half of the V1–V2 pairs at 4.68 Å and none of the V1–V1 pairs at 5.90 Å", "energy_meV_per_magnetic_atom": 0.4}]}, "ground_state": {"method": "r²SCAN+U", "program": "dft", "energy_above_hull_meV_per_atom": 87}, "notes_on_the_results": {"notes": ["The lowest orders lie so close that the rougher and the final runs rank them differently, so the kind of order isn't decided.", "By their coarse meshes of k-points, the list's energies can be several meV off.", "Spins are opposed in half of the V1–V2 pairs at 2.95 Å and in none at 3.08 Å. The spins form alternating (1 1 −1) layers, 3.2 Å apart. The pairs that O bridges at over 140° are V–O–V at 3.83 Å (159°), all opposed.", "This is the lowest state found from 13 collinear starts. The list's distances and energies, per V, are from rougher runs with fewer k-points, on the structure relaxed from parallel spins. With the two compared states relaxed and with the full k-points, this state lies 1.2 meV per V below parallel spins. The list leaves out further states, from +0.7 up.", "The electrons with a U may settle in several states, and this is the lowest that a search found in this cell."]}}